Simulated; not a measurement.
{"formula": "Cs2Al2Si3O10", "space_group": "Fdd2", "property": "band gap", "method": {"name": "HSE06, without phonons or spin–orbit coupling, but for the values that name the coupling", "program": "dft"}, "structure": {"cell": {"a": 17.916, "b": 19.001, "c": 6.565}, "sites": [["Cs", "16b", 0.0447, 0.1932, 0], ["Al", "16b", 0.0442, 0.0892, 0.494], ["Si", "8a", 0, 0, 0.8777], ["Si", "16b", 0.0965, 0.4608, 0.7532], ["O", "16b", 0.0455, 0.0564, 0.7432], ["O", "16b", 0.0471, 0.4132, 0.9041], ["O", "16b", 0.0595, 0.4579, 0.5229], ["O", "16b", 0.0702, 0.1781, 0.4876], ["O", "16b", 0.1027, 0.0414, 0.3305]], "relaxed_in": "r²SCAN", "starting_structure": "a calculated one from the Materials Project"}, "values": {"band_gap_eV": 6.58, "gap_type": "direct", "valence_top_at": "Γ", "conduction_bottom_at": "Γ", "least_direct_gap_eV": 6.58, "band_gap_with_spin_orbit_eV": 6.58}, "ground_state": {"method": "r²SCAN", "program": "dft", "energy_above_hull_meV_per_atom": 13, "band_gap_eV": 5.56, "magnetic_order": "none"}, "notes_on_the_results": {"notes": ["Spin–orbit coupling doesn't change the gap in r²SCAN on this structure, and so is taken not to change HSE06's."], "on_the_method": {"known_error": "In our tests on 19 crystals other than halides to which it gave over 6 eV, HSE06 missed the measured gap, mostly an edge of absorption, by 0.65 eV on average, and was usually too narrow."}}, "run_times": {"this_property": ["HSE06 single point with band energies (34 atoms, 12 k-points, bands at 4 k-points): 61 s on 16 vCPUs (AMD EPYC).", "r²SCAN+SOC single point with band energies (34 atoms, 24 k-points, with a search for the band edges over many further k-points): 2.1 min on 16 vCPUs (AMD EPYC).", "Together these used 50 vCPU-minutes.", "Of these, the runs added for a study of the band edges with spin–orbit coupling (methods run: r²SCAN+SOC) used 34 vCPU-minutes.", "A calculation may also rest on runs that weren't added for it."]}}